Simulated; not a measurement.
{"series": "ZrO2 with 2 X on cation sites, 1 Si on cation sites and 1 anion vacancy, in a cell of 32 formula units, stress-free", "what_changes": "the element X", "about": "These values are gathered from the members' own records, and the series may have further members that aren't given here. A pair of members is compared in the methods that have both. The methods disagree on it if two put it in opposite orders, each by more than any stated margin, and it's otherwise too close to tell if one is within that margin. Signs are counted likewise. A percentage is null where the mean size is within the margin. Agreement between methods doesn't show that they're right.", "quantities": [{"quantity": "the monoclinic (P2₁/c) phase's energy over the polar phase's, in meV per formula unit", "methods_and_checks": ["DFT, from structures that the learned potential PET-MAD proposed. Each semilocal functional has its own relaxations, and any other method is a single point on those of r²SCAN+rVV10. The nearest checks against measurements follow, for r²SCAN+rVV10. The tetragonal phase's energy over the monoclinic's at 0 K, against the heats of that change in hot HfO2 and ZrO2: 28% too high on 2 values (mark 30%); the change is 98% off. This missed our marks. Whether the dopants with which one lab found a high remanent polarisation (Y, La, Sr, Ba, Nd, Sm and Er) favour polar over monoclinic HfO2, at 6.25%, more than those with a low one (Al, Ga, In, Mg, Co and Ni): 42 of 42 pairs go the right way. This met our marks. The order within either group wasn't tested. Which way HfO2's phases move with more Y, Sr, Ba, Mg or Ce, against experiment: 5 of 6 go the right way. This met our marks. The wrong one is Mg's."], "members": [{"member": "Al", "note": "Its own record lists a doubt. The cell that is listed as the polar phase is strongly distorted, and lies 31% of the way to the tetragonal phase. The cell that is listed as the monoclinic phase is strongly distorted, and lies 28% of the way to the tetragonal phase.", "r²SCAN": -37.3, "PBEsol": -32.5, "LDA": -14.5, "HSE06": -50.6}, {"member": "Y", "r²SCAN+rVV10": -20.7, "r²SCAN": -38.0, "PBEsol": -38.7, "LDA": -23.4, "HSE06": -53.5}, {"member": "La", "note": "Its own record lists a doubt. The cell that is listed as the monoclinic phase is strongly distorted, and lies 27% of the way to the tetragonal phase.", "r²SCAN": -31.8, "PBEsol": -31.3, "LDA": -14.4, "HSE06": -47.2}, {"member": "Gd", "r²SCAN+rVV10": -18.5, "r²SCAN": -36.0, "PBEsol": -36.7, "LDA": -21.2, "HSE06": -51.3}]}, {"quantity": "the tetragonal (P4₂/nmc) phase's energy over the polar phase's, in meV per formula unit", "methods_and_checks": ["DFT, from structures that the learned potential PET-MAD proposed. Each semilocal functional has its own relaxations, and any other method is a single point on those of r²SCAN+rVV10. The nearest checks against measurements follow, for r²SCAN+rVV10. The tetragonal phase's energy over the monoclinic's at 0 K, against the heats of that change in hot HfO2 and ZrO2: 28% too high on 2 values (mark 30%); the change is 98% off. This missed our marks. Whether the dopants with which one lab found a high remanent polarisation (Y, La, Sr, Ba, Nd, Sm and Er) favour polar over monoclinic HfO2, at 6.25%, more than those with a low one (Al, Ga, In, Mg, Co and Ni): 42 of 42 pairs go the right way. This met our marks. The order within either group wasn't tested. Which way HfO2's phases move with more Y, Sr, Ba, Mg or Ce, against experiment: 5 of 6 go the right way. This met our marks. The wrong one is Mg's."], "members": [{"member": "Al", "note": "Its own record lists a doubt. The cell that is listed as the polar phase is strongly distorted, and lies 31% of the way to the tetragonal phase.", "r²SCAN": -33.8, "PBEsol": -27.5, "LDA": -38.8, "HSE06": -32.7}, {"member": "Y", "r²SCAN+rVV10": -30.9, "r²SCAN": -27.3, "PBEsol": -28.3, "LDA": -45.6, "HSE06": -27.5}, {"member": "La", "r²SCAN+rVV10": -41.4, "r²SCAN": -34.6, "PBEsol": -39.7, "LDA": -56.1, "HSE06": -32.3}, {"member": "Gd", "r²SCAN": -28.6, "PBEsol": -33.6, "LDA": -51.5, "HSE06": -27.2}]}, {"quantity": "the polar phase's gap, in eV", "methods_and_checks": ["DFT, from structures that the learned potential PET-MAD proposed. Each semilocal functional has its own relaxations, and any other method is a single point on those of r²SCAN+rVV10. The gap counts a defect's level. The nearest checks against measurements follow. The HSE06 gap, against a film of Hf0.5Zr0.5O2: 6% too high on 1 value (mark 10%). This met our marks."], "members": [{"member": "Al", "note": "Its own record lists a doubt. The cell that is listed as the polar phase is strongly distorted, and lies 31% of the way to the tetragonal phase.", "r²SCAN+rVV10": 4.05, "r²SCAN": 4.08, "PBEsol": 3.61, "LDA": 3.61, "HSE06": 5.18}, {"member": "Y", "r²SCAN+rVV10": 4.1, "r²SCAN": 4.13, "PBEsol": 3.63, "LDA": 3.63, "HSE06": 5.21}, {"member": "La", "r²SCAN+rVV10": 4.12, "r²SCAN": 4.12, "PBEsol": 3.64, "LDA": 3.65, "HSE06": 5.24}, {"member": "Gd", "r²SCAN+rVV10": 4.12, "r²SCAN": 4.14, "PBEsol": 3.64, "LDA": 3.65, "HSE06": 5.22}], "agreement": {"margin": 0.03, "all methods": {"on_each_member's_sign": {"agree": 4, "disagree": 0}, "on_each_pair's_order": {"agree": 0, "disagree": 0, "too_close_to_tell": 6}}, "r²SCAN against r²SCAN+rVV10": {"on_each_member's_sign": {"agree": 4, "disagree": 0}, "on_each_pair's_order": {"agree": 3, "disagree": 0, "too_close_to_tell": 3}, "mean_difference": 0.02, "mean_absolute_difference_as_percent_of_the_mean_size": 0.5, "mean_absolute_difference_in_changes_between_members_as_percent_of_their_mean_size": 43.5}, "PBEsol against r²SCAN+rVV10": {"on_each_member's_sign": {"agree": 4, "disagree": 0}, "on_each_pair's_order": {"agree": 0, "disagree": 0, "too_close_to_tell": 6}, "mean_difference": -0.467, "mean_absolute_difference_as_percent_of_the_mean_size": 11.4, "mean_absolute_difference_in_changes_between_members_as_percent_of_their_mean_size": 56.5}, "LDA against r²SCAN+rVV10": {"on_each_member's_sign": {"agree": 4, "disagree": 0}, "on_each_pair's_order": {"agree": 2, "disagree": 0, "too_close_to_tell": 4}, "mean_difference": -0.463, "mean_absolute_difference_as_percent_of_the_mean_size": 11.3, "mean_absolute_difference_in_changes_between_members_as_percent_of_their_mean_size": 39.1}, "HSE06 against r²SCAN+rVV10": {"on_each_member's_sign": {"agree": 4, "disagree": 0}, "on_each_pair's_order": {"agree": 2, "disagree": 0, "too_close_to_tell": 4}, "mean_difference": 1.11, "mean_absolute_difference_as_percent_of_the_mean_size": 27.2, "mean_absolute_difference_in_changes_between_members_as_percent_of_their_mean_size": 43.5}}}, {"quantity": "the barrier to uniform reversal by the tetragonal structure, in meV per formula unit", "methods_and_checks": ["DFT, from structures that the learned potential PET-MAD proposed. Each semilocal functional has its own relaxations, and any other method is a single point on those of r²SCAN+rVV10. A barrier is its top over the starting state, so it leaves out the larger climb from any lower structure on the way. Barriers have no measured values. The nearest checks against measurements follow, for r²SCAN+rVV10. The steepest slope of a uniform reversal's energy against its polarisation, on the route where it's least, against the coercive fields along c of (111) HfO2 films with Ce, Y or Zr: 7.7 times as large on 5 values (mark 50%). This missed our marks. Films switch by nuclei and moving walls."], "members": [{"member": "Al", "note": "No value, as the reversed state relaxed to a structure nearer to the tetragonal phase."}, {"member": "Y", "r²SCAN+rVV10": 40.4, "r²SCAN": 40.2, "PBEsol": 38.2, "LDA": 35.1, "HSE06": 40.2}, {"member": "La", "note": "Its own record lists a doubt. The free path reaches the same state as the route by the tetragonal structure over a lower top whose rows are also in step, so that band's barrier may be only an upper bound. The rest of the free path needn't be uniform, though.", "r²SCAN": 33.7, "PBEsol": 29.7, "LDA": 25.4, "HSE06": 34.2}, {"member": "Gd", "r²SCAN+rVV10": 37.2, "r²SCAN": 37.4, "PBEsol": 33.8, "LDA": 30.9, "HSE06": 37.0}]}, {"quantity": "the barrier to uniform reversal across the cation planes, in meV per formula unit", "methods_and_checks": ["DFT, from structures that the learned potential PET-MAD proposed. Each semilocal functional has its own relaxations, and any other method is a single point on those of r²SCAN+rVV10. A barrier is its top over the starting state, so it leaves out the larger climb from any lower structure on the way. Barriers have no measured values. The nearest checks against measurements follow, for r²SCAN+rVV10. The steepest slope of a uniform reversal's energy against its polarisation, on the route where it's least, against the coercive fields along c of (111) HfO2 films with Ce, Y or Zr: 7.7 times as large on 5 values (mark 50%). This missed our marks. Films switch by nuclei and moving walls."], "members": [{"member": "Al", "note": "Its own record lists a doubt. The cell that is listed as the polar phase is strongly distorted, and lies 31% of the way to the tetragonal phase.", "r²SCAN": 154.1, "PBEsol": 142.1, "LDA": 141.8, "HSE06": 167.3}, {"member": "Y", "r²SCAN+rVV10": 124.5, "r²SCAN": 137.0, "PBEsol": 123.2, "LDA": 119.2, "HSE06": 155.4}, {"member": "La", "r²SCAN+rVV10": 120.6, "r²SCAN": 131.4, "PBEsol": 120.4, "LDA": 118.7, "HSE06": 150.0}, {"member": "Gd", "r²SCAN+rVV10": 122.1, "r²SCAN": 134.5, "PBEsol": 120.8, "LDA": 117.0, "HSE06": 152.8}]}, {"quantity": "the barrier on the lowest free path found, in meV per formula unit", "methods_and_checks": ["DFT, from structures that the learned potential PET-MAD proposed. Each semilocal functional has its own relaxations, and any other method is a single point on those of r²SCAN+rVV10. A barrier is its top over the starting state, so it leaves out the larger climb from any lower structure on the way. On a free path the rows of atoms needn't reverse in step, so its barrier depends on the cell's size. The main method is r²SCAN+rVV10. The other methods have only the saddle that is highest in the main one. Barriers have no measured values. The nearest checks against measurements follow, for r²SCAN+rVV10. The steepest slope of a uniform reversal's energy against its polarisation, on the route where it's least, against the coercive fields along c of (111) HfO2 films with Ce, Y or Zr: 7.7 times as large on 5 values (mark 50%). This missed our marks. Films switch by nuclei and moving walls."], "members": [{"member": "Al", "note": "Not every route had a reversed state to search towards. Its own record lists a doubt. The cell that is listed as the polar phase is strongly distorted, and lies 31% of the way to the tetragonal phase.", "r²SCAN": 77.7, "PBEsol": 69.6, "LDA": 70.3, "HSE06": 82.5}, {"member": "Y", "note": "Its rows are in step at its top. Not every route had a reversed state to search towards.", "r²SCAN+rVV10": 38.7, "r²SCAN": 38.8, "PBEsol": 33.9, "LDA": 32.8, "HSE06": 38.4}, {"member": "La", "note": "Its rows are in step at its top. Not every route had a reversed state to search towards.", "r²SCAN+rVV10": 29.8, "r²SCAN": 30.7, "PBEsol": 25.6, "LDA": 23.8, "HSE06": 30.5}, {"member": "Gd", "note": "Its rows are in step at its top. Not every route had a reversed state to search towards.", "r²SCAN+rVV10": 35.9, "r²SCAN": 36.0, "PBEsol": 31.2, "LDA": 30.1, "HSE06": 35.1}]}, {"quantity": "the polarisation that reverses by the tetragonal structure, in μC/cm²", "methods_and_checks": ["DFT, from structures that the learned potential PET-MAD proposed. Each semilocal functional has its own relaxations, and any other method is a single point on those of r²SCAN+rVV10. The nearest checks against measurements follow, for r²SCAN+rVV10. The polarisation by the tetragonal route, against spontaneous ones inferred from Y-doped HfO2 films: 12% off on 3 values (mark 20%). This met our marks. That polarisation, against √3 times the remanent one of (111) HfO2 films with Ce, Y or Zr: 2.1 times as large on 5 values (mark 20%); the changes are 46% off; 2 of 2 go the right way. This missed our marks. A remanent value counts only the part of a film that is polar and switches."], "members": [{"member": "Al", "note": "No value, as the reversed state relaxed to a structure nearer to the tetragonal phase."}, {"member": "Y", "r²SCAN+rVV10": 41.4, "r²SCAN": 40.0, "PBEsol": 43.2, "LDA": 43.7}, {"member": "La", "r²SCAN+rVV10": 39.9, "r²SCAN": 38.1, "PBEsol": 41.0, "LDA": 41.2}, {"member": "Gd", "r²SCAN+rVV10": 41.3, "r²SCAN": 40.1, "PBEsol": 43.0, "LDA": 43.5}], "agreement": {"margin": 0.3, "all methods": {"on_each_member's_sign": {"agree": 3, "disagree": 0}, "on_each_pair's_order": {"agree": 2, "disagree": 0, "too_close_to_tell": 1}}, "r²SCAN against r²SCAN+rVV10": {"on_each_member's_sign": {"agree": 3, "disagree": 0}, "on_each_pair's_order": {"agree": 2, "disagree": 0, "too_close_to_tell": 1}, "mean_difference": -1.47, "mean_absolute_difference_as_percent_of_the_mean_size": 3.6, "mean_absolute_difference_in_changes_between_members_as_percent_of_their_mean_size": 40.0}, "PBEsol against r²SCAN+rVV10": {"on_each_member's_sign": {"agree": 3, "disagree": 0}, "on_each_pair's_order": {"agree": 2, "disagree": 0, "too_close_to_tell": 1}, "mean_difference": 1.53, "mean_absolute_difference_as_percent_of_the_mean_size": 3.8, "mean_absolute_difference_in_changes_between_members_as_percent_of_their_mean_size": 46.7}, "LDA against r²SCAN+rVV10": {"on_each_member's_sign": {"agree": 3, "disagree": 0}, "on_each_pair's_order": {"agree": 2, "disagree": 0, "too_close_to_tell": 1}, "mean_difference": 1.93, "mean_absolute_difference_as_percent_of_the_mean_size": 4.7, "mean_absolute_difference_in_changes_between_members_as_percent_of_their_mean_size": 66.7}}}, {"quantity": "the polarisation that reverses across the cation planes, in μC/cm²", "methods_and_checks": ["DFT, from structures that the learned potential PET-MAD proposed. Each semilocal functional has its own relaxations, and any other method is a single point on those of r²SCAN+rVV10. The nearest checks against measurements follow, for r²SCAN+rVV10. The polarisation by the tetragonal route, against spontaneous ones inferred from Y-doped HfO2 films: 12% off on 3 values (mark 20%). This met our marks. That polarisation, against √3 times the remanent one of (111) HfO2 films with Ce, Y or Zr: 2.1 times as large on 5 values (mark 20%); the changes are 46% off; 2 of 2 go the right way. This missed our marks. A remanent value counts only the part of a film that is polar and switches."], "members": [{"member": "Al", "note": "Its own record lists a doubt. The cell that is listed as the polar phase is strongly distorted, and lies 31% of the way to the tetragonal phase.", "r²SCAN": 84.0, "PBEsol": 81.8, "LDA": 82.2}, {"member": "Y", "r²SCAN+rVV10": 71.5, "r²SCAN": 72.2, "PBEsol": 70.9, "LDA": 71.8}, {"member": "La", "r²SCAN+rVV10": 73.6, "r²SCAN": 75.1, "PBEsol": 73.6, "LDA": 74.3}, {"member": "Gd", "r²SCAN+rVV10": 71.8, "r²SCAN": 72.4, "PBEsol": 71.1, "LDA": 72.1}]}]}